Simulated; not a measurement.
{"material": "amorphous Ti₆₀Al₃₁Hf₉ oxide", "family": "amorphous high-κ oxides", "design": {"base": "Ti", "second": "Hf", "second_percent": 9, "third": "Al", "third_percent": 31, "fourth": null, "fourth_percent": 0, "nitrogen": 0}, "nominal_atomic_percent": {"Al": 10.9, "Hf": 3.16, "O": 64.85, "Ti": 21.09}, "method": "One cell of this glass, which learned potentials quenched from the melt and DFT then relaxed. One cell's values scatter about the glass's. Springs kept the hot anions from pairing. So fast a quench leaves more disorder than a real glass has, and the composition may really crystallise or unmix. VASP then calculated the cells in r²SCAN+rVV10 at one k-point, without spin. A cell counts as relaxed if no force is over 0.15 eV/Å. A learned potential proposes how the ions follow a strain or a field, and directions in which it slides are pinned. That can leave one cell's modulus a fifth too high. The moduli are Voigt's averages, an upper bound. Neighbours are counted within 1.32 times the cation's usual distance to its three nearest anions, and their means are over the cations. The mean bond length averages each kind of bond's median. The formation energy is from the elements' crystals and molecules, whose runs had their own cutoff and k-meshes, with no correction. The electrons' responses are plain r²SCAN's. The spectrum is of independent electrons on a finer mesh, with the empty bands raised by HSE06's shift. Tauc's line is fitted where α is 30,000 to 200,000 per cm, and no gap is given where it ends well below the cells' lowest transitions. The index is at 633 nm, from ε∞ in a finite field, with that spectrum's dispersion.", "check_against_measurements": {"summary": "Against measurements on dense films and bulk glasses of oxides and oxynitrides, this method's mean error, and its root-mean-square error in a change, were: density 1% low and 5% (45 cases); Young's modulus 18% low and 21% (29 cases); index 1% high and 3% (34 cases); dielectric constant κ 3% low and 37% (76 cases); Tauc gap 13% low and 23% (31 cases, and 1 with no value). Over amorphous materials of all sorts, they were 1% high and 2% for 50 bond lengths, and 1% high and 13% for 53 coordination numbers. No formation energy or thermal conductivity was compared.", "properties": {"density": {"bar": "met", "least_change_taken_as_resolved": "12%"}, "Young's modulus": {"bar": "missed, with an error in a change of 21% (23% among films), against a bar of 11% and 64% for predicting no change", "least_change_taken_as_resolved": "26%"}, "refractive index": {"bar": "missed, with an error in a change of 4.1% among films, against a bar of 3.5% and 19% for predicting no change", "least_change_taken_as_resolved": "7%"}, "dielectric constant κ": {"bar": "missed, with an error in a change of 37% (45% among films), against a bar of 15% and 90% for predicting no change", "least_change_taken_as_resolved": "57%"}, "Tauc gap": {"bar": "missed, with an error in a change of 23%, against a bar of 9% and 39% for predicting no change", "least_change_taken_as_resolved": "26%"}, "mean bond length": {"bar": "missed, with an error in a change of 2.7% among films, against a bar of 2% and 22% for predicting no change", "least_change_taken_as_resolved": "4%"}, "mean coordination number": {"bar": "missed, with an error in a change of 13% (15% among films), against a bar of 10% and 69% for predicting no change", "least_change_taken_as_resolved": "17%"}}}, "atoms_in_the_cell": {"Al": 12, "Hf": 3, "O": 66, "Ti": 21}, "density_g_per_cm3": 4.16, "youngs_modulus_gpa": 145.193, "mean_coordination": 5.25, "mean_bond_length_angstrom": 1.922, "formation_energy_ev_per_atom": -3.316, "bulk_modulus_gpa": 119.732, "shear_modulus_gpa": 55.934, "failures": [], "structure_from_the_learned_potential": {"cubic_cell_side_angstrom": 10.534, "positions_angstrom": {"Al": [[4.73, 9.182, 3.548], [6.549, 5.77, 7.734], [9.979, 9.509, 2.452], [9.054, 5.206, 3.714], [5.591, 5.89, 0.153], [4.499, 7.994, 8.889], [3.708, 4.124, 4.011], [1.525, 6.83, 8.665], [9.105, 2.435, 9.76], [10.425, 3.428, 1.529], [1.83, 7.92, 3.517], [1.849, 3.213, 6.369]], "Hf": [[5.154, 0.156, 0.491], [6.843, 8.768, 6.541], [3.331, 8.947, 6.345]], "O": [[10.192, 6.521, 9.458], [6.441, 6.733, 6.279], [5.88, 4.146, 7.853], [7.079, 4.029, 2.69], [0.722, 4.712, 0.563], [9.794, 3.629, 8.633], [9.463, 2.452, 5.568], [0.725, 10.114, 1.425], [0.321, 8.714, 3.808], [0.385, 4.317, 6.418], [7.275, 2.349, 9.731], [5.81, 7.749, 2.864], [5.497, 6.517, 9.014], [7.331, 10.109, 5.105], [9.597, 8.149, 1.152], [5.162, 5.157, 4.225], [9.332, 5.922, 2.019], [5.488, 1.991, 1.375], [9.931, 3.697, 3.255], [4.044, 6.347, 0.811], [6.921, 9.962, 10.416], [5.661, 10.327, 2.553], [7.033, 6.661, 0.723], [1.544, 6.908, 2.12], [3.295, 1.013, 1.073], [10.459, 6.061, 4.492], [4.209, 8.895, 10.424], [7.975, 4.454, 5.16], [3.225, 8.687, 2.708], [5.092, 8.963, 7.572], [3.292, 0.269, 7.203], [4.798, 1.414, 9.296], [9.675, 0.324, 6.585], [1.175, 9.501, 6.51], [7.85, 2.554, 7.314], [0.232, 2.284, 0.031], [0.549, 6.912, 7.135], [0.946, 2.11, 2.319], [1.738, 0.302, 9.37], [1.613, 2.026, 5.055], [7.421, 10.448, 7.665], [7.868, 1.399, 1.848], [9.395, 0.742, 9.186], [7.271, 1.882, 4.388], [5.81, 1.419, 6.573], [2.398, 7.424, 5.1], [2.979, 7.698, 8.006], [1.697, 7.527, 10.295], [8.81, 3.525, 0.696], [7.814, 6.588, 3.784], [8.35, 5.569, 7.616], [8.205, 9.261, 2.691], [5.095, 8.327, 5.111], [3.378, 3.838, 2.312], [8.99, 8.252, 6.185], [2.514, 4.578, 5.211], [4.699, 2.728, 4.497], [1.3, 2.314, 7.907], [1.936, 5.114, 8.567], [7.695, 8.031, 8.415], [3.507, 2.72, 6.994], [2.731, 2.945, 10.005], [10.046, 9.005, 8.671], [3.865, 10.36, 4.778], [9.803, 0.368, 3.854], [5.546, 4.15, 0.335]], "Ti": [[8.004, 1.172, 6.064], [7.369, 0.318, 3.154], [0.309, 10.534, 8.158], [1.466, 1.021, 0.816], [1.175, 5.939, 5.645], [6.137, 2.453, 8.235], [9.162, 3.89, 6.821], [2.968, 1.547, 8.511], [8.174, 9.779, 9.155], [9.339, 7.166, 7.967], [7.079, 3.031, 1.09], [7.966, 7.386, 2.021], [0.122, 6.601, 0.838], [1.082, 3.817, 9.395], [6.573, 3.592, 4.315], [10.19, 9.447, 5.478], [3.013, 7.714, 1.009], [6.039, 6.741, 4.353], [4.211, 1.414, 5.766], [4.007, 3.025, 0.894], [0.108, 2.06, 4.07]]}}, "structure_relaxed_by_dft": {"cubic_cell_side_angstrom": 10.525, "positions_angstrom": {"Al": [[4.731, 9.183, 3.54], [6.51, 5.739, 7.717], [9.964, 9.494, 2.45], [9.065, 5.219, 3.718], [5.581, 5.893, 0.153], [4.486, 7.99, 8.885], [3.712, 4.128, 4.01], [1.514, 6.839, 8.656], [9.096, 2.436, 9.741], [10.415, 3.42, 1.532], [1.826, 7.901, 3.524], [1.842, 3.213, 6.367]], "Hf": [[5.146, 0.146, 0.5], [6.835, 8.769, 6.545], [3.344, 8.94, 6.338]], "O": [[10.183, 6.507, 9.452], [6.413, 6.729, 6.284], [5.851, 4.116, 7.836], [7.067, 4.015, 2.687], [0.726, 4.708, 0.574], [9.78, 3.64, 8.622], [9.465, 2.443, 5.57], [0.722, 10.092, 1.421], [0.314, 8.702, 3.802], [0.388, 4.317, 6.412], [7.272, 2.337, 9.714], [5.801, 7.751, 2.864], [5.482, 6.51, 9.002], [7.346, 10.097, 5.097], [9.586, 8.143, 1.146], [5.157, 5.16, 4.211], [9.321, 5.924, 2.025], [5.479, 1.993, 1.349], [9.919, 3.692, 3.257], [4.039, 6.348, 0.817], [6.918, 9.949, 10.413], [5.662, 10.335, 2.555], [7.029, 6.653, 0.717], [1.54, 6.9, 2.124], [3.289, 1.012, 1.059], [10.469, 6.069, 4.491], [4.197, 8.886, 10.421], [7.986, 4.461, 5.154], [3.218, 8.68, 2.716], [5.086, 8.968, 7.578], [3.272, 0.275, 7.182], [4.801, 1.383, 9.275], [9.675, 0.295, 6.574], [1.184, 9.473, 6.498], [7.844, 2.548, 7.299], [0.239, 2.288, 0.022], [0.535, 6.908, 7.13], [0.935, 2.096, 2.313], [1.733, 0.317, 9.363], [1.621, 2.022, 5.053], [7.424, 10.445, 7.662], [7.864, 1.404, 1.839], [9.392, 0.744, 9.17], [7.274, 1.89, 4.38], [5.795, 1.402, 6.552], [2.411, 7.414, 5.102], [2.965, 7.706, 8.003], [1.69, 7.522, 10.292], [8.803, 3.522, 0.691], [7.81, 6.587, 3.783], [8.314, 5.556, 7.616], [8.192, 9.245, 2.69], [5.112, 8.349, 5.109], [3.369, 3.844, 2.314], [8.966, 8.225, 6.196], [2.526, 4.572, 5.223], [4.697, 2.73, 4.489], [1.297, 2.326, 7.905], [1.941, 5.126, 8.56], [7.686, 8.027, 8.424], [3.503, 2.719, 6.993], [2.746, 2.956, 9.982], [10.042, 8.988, 8.659], [3.855, 10.353, 4.762], [9.779, 0.368, 3.842], [5.539, 4.155, 0.329]], "Ti": [[8.02, 1.163, 6.052], [7.378, 0.325, 3.155], [0.316, 10.514, 8.152], [1.464, 1.008, 0.804], [1.186, 5.933, 5.659], [6.128, 2.418, 8.216], [9.143, 3.887, 6.812], [2.981, 1.555, 8.493], [8.174, 9.769, 9.157], [9.308, 7.145, 7.97], [7.07, 3.028, 1.073], [7.951, 7.382, 2.022], [0.127, 6.594, 0.833], [1.08, 3.824, 9.383], [6.574, 3.595, 4.315], [10.184, 9.4, 5.481], [3.006, 7.714, 1.018], [6.037, 6.743, 4.355], [4.191, 1.409, 5.743], [4.004, 3.039, 0.888], [0.114, 2.051, 4.061]]}}, "run_times": ["melt and quench on the learned potential PET-MAD-S 1.6 (with VASP's single points, to correct its pressure), 6 runs (97 to 102 atoms): 3,142 to 4,219 s each on 4 vCPUs (Intel Xeon).", "r²SCAN+rVV10 relaxation in VASP, 6 runs (97 to 102 atoms): 366 to 2,644 s each on 16 vCPUs (AMD EPYC).", "r²SCAN response to a field in VASP, 4 runs (97 to 102 atoms): 1,403 to 1,726 s each on 16 vCPUs (AMD EPYC).", "r²SCAN+rVV10 force constants in VASP, 4 runs (97 to 102 atoms): 705 to 1,036 s each on 16 vCPUs (AMD EPYC, Intel Xeon).", "r²SCAN+rVV10 elastic constants in VASP, 6 runs (97 to 102 atoms): 1,034 to 2,030 s each on 16 vCPUs (AMD EPYC).", "HSE06 levels in VASP, 4 runs (97 to 102 atoms): 170 to 278 s each on 16 vCPUs (AMD EPYC).", "r²SCAN optical spectrum in VASP, 4 runs (97 to 102 atoms): 388 to 1,734 s each on 16 vCPUs (AMD EPYC, Intel Xeon)."]}